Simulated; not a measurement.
{"series": "Core levels of the products of the adsorption of Hhfac on fluorinated crystalline oxides", "what_changes": "the oxide", "about": "These values are gathered from the members' own records, and the series may have further members that aren't given here. A pair of members is compared in the methods that have both. The methods disagree on it if two put it in opposite orders, each by more than any stated margin, and it's otherwise too close to tell if one is within that margin. Signs are counted likewise. A percentage is null where the mean size is within the margin. Agreement between methods doesn't show that they're right.", "quantities": [{"quantity": "O 1s binding energy from the clean face's vacuum level, in eV", "methods_and_checks": ["Plane-wave PAW DFT in VASP 6.6.1, as the difference of total energies with and without a core hole, corrected on a surface for the hole's periodic images. Each functional takes the same structure, which r²SCAN+rVV10 in our DFT code relaxed, mostly from a learned potential's proposal. Each element's binding energies are tied to one measured line, so the functionals' agreement on their size shows little, and it's their changes between members that test them. The runs have a frozen core, and on our test molecules r²SCAN's 2p shifts of Al, Si, P and S were on average 6 to 7% larger than all-electron PySCF's, by up to 0.6 eV, and some metals' were off by as large a share or more. A small shift whose initial- and final-state parts nearly cancel can be off by a larger one. A member with unlike atoms of an element gives the sort that its note names. Unless the quantity names an element, that atom can be of another element from one member to the next, as the one that binds comes first. Outside metals each face has its own zero, its vacuum level, so a change of binding energy between faces includes that of their potentials, and spectra wouldn't show it as it stands. Members can differ in their site and coverage, and their own records have the known errors."], "members": [{"member": "fluorinated wurtzite ZnO(10-10), with 11.9 F per nm²", "note": "1s of O in C5HF6O2, bonded to C, and to 2 Zn of the surface; its sort is unchecked against measurements", "r²SCAN": 538.62, "HSE06": 538.69, "PBEsol": 538.49}, {"member": "fluorinated bixbyite Y₂O₃(111), with 3.1 bridging F per nm²", "note": "1s of O in C5HF6O2, bonded to C, and to Y of the surface; its own record has a doubt; its sort is unchecked against measurements. Its energy was slow to settle, probably as electrons drifted into a level that the hole pulls down, so every functional's value may include some or all of that transfer.", "r²SCAN": 537.02, "HSE06": 537.02, "PBEsol": 537.0}, {"member": "fluorinated bixbyite In₂O₃(111), with 3.4 bridging F per nm²", "note": "1s of O in C5HF6O2, bonded to C, and to In of the surface; its sort is unchecked against measurements", "r²SCAN": 537.7, "HSE06": 537.66, "PBEsol": 537.66}], "agreement": {"margin": 0.1, "all methods": {"on_each_member's_sign": {"agree": 3, "disagree": 0}, "on_each_pair's_order": {"agree": 3, "disagree": 0}}, "HSE06 against r²SCAN": {"on_each_member's_sign": {"agree": 3, "disagree": 0}, "on_each_pair's_order": {"agree": 3, "disagree": 0}, "mean_difference": 0.01, "mean_absolute_difference_as_percent_of_the_mean_size": 0.0, "mean_absolute_difference_in_changes_between_members_as_percent_of_their_mean_size": 6.9}, "PBEsol against r²SCAN": {"on_each_member's_sign": {"agree": 3, "disagree": 0}, "on_each_pair's_order": {"agree": 3, "disagree": 0}, "mean_difference": -0.0633, "mean_absolute_difference_as_percent_of_the_mean_size": 0.0, "mean_absolute_difference_in_changes_between_members_as_percent_of_their_mean_size": 6.9}}}, {"quantity": "shift from free Hhfac's O bonded to C, in eV", "methods_and_checks": ["Plane-wave PAW DFT in VASP 6.6.1, as the difference of total energies with and without a core hole, corrected on a surface for the hole's periodic images. Each functional takes the same structure, which r²SCAN+rVV10 in our DFT code relaxed, mostly from a learned potential's proposal. Each element's binding energies are tied to one measured line, so the functionals' agreement on their size shows little, and it's their changes between members that test them. The runs have a frozen core, and on our test molecules r²SCAN's 2p shifts of Al, Si, P and S were on average 6 to 7% larger than all-electron PySCF's, by up to 0.6 eV, and some metals' were off by as large a share or more. A small shift whose initial- and final-state parts nearly cancel can be off by a larger one. A member with unlike atoms of an element gives the sort that its note names. Unless the quantity names an element, that atom can be of another element from one member to the next, as the one that binds comes first. Outside metals each face has its own zero, its vacuum level, so a change of binding energy between faces includes that of their potentials, and spectra wouldn't show it as it stands. Members can differ in their site and coverage, and their own records have the known errors."], "members": [{"member": "fluorinated wurtzite ZnO(10-10), with 11.9 F per nm²", "note": "1s of O in C5HF6O2, bonded to C, and to 2 Zn of the surface; counted from free Hhfac's O bonded to C; its sort is unchecked against measurements", "r²SCAN": -0.28, "HSE06": -0.23, "PBEsol": -0.45}, {"member": "fluorinated bixbyite Y₂O₃(111), with 3.1 bridging F per nm²", "note": "1s of O in C5HF6O2, bonded to C, and to Y of the surface; counted from free Hhfac's O bonded to C; its own record has a doubt; its sort is unchecked against measurements. Its energy was slow to settle, probably as electrons drifted into a level that the hole pulls down, so every functional's value may include some or all of that transfer.", "r²SCAN": -1.89, "HSE06": -1.89, "PBEsol": -1.94}, {"member": "fluorinated bixbyite In₂O₃(111), with 3.4 bridging F per nm²", "note": "1s of O in C5HF6O2, bonded to C, and to In of the surface; counted from free Hhfac's O bonded to C; its sort is unchecked against measurements", "r²SCAN": -1.2, "HSE06": -1.25, "PBEsol": -1.29}], "agreement": {"margin": 0.1, "all methods": {"on_each_member's_sign": {"agree": 3, "disagree": 0}, "on_each_pair's_order": {"agree": 3, "disagree": 0}}, "HSE06 against r²SCAN": {"on_each_member's_sign": {"agree": 3, "disagree": 0}, "on_each_pair's_order": {"agree": 3, "disagree": 0}, "mean_difference": 0.0, "mean_absolute_difference_as_percent_of_the_mean_size": 3.0, "mean_absolute_difference_in_changes_between_members_as_percent_of_their_mean_size": 6.2}, "PBEsol against r²SCAN": {"on_each_member's_sign": {"agree": 3, "disagree": 0}, "on_each_pair's_order": {"agree": 3, "disagree": 0}, "mean_difference": -0.103, "mean_absolute_difference_as_percent_of_the_mean_size": 9.2, "mean_absolute_difference_in_changes_between_members_as_percent_of_their_mean_size": 7.5}}}, {"quantity": "F 1s binding energy from the clean face's vacuum level, in eV", "methods_and_checks": ["Plane-wave PAW DFT in VASP 6.6.1, as the difference of total energies with and without a core hole, corrected on a surface for the hole's periodic images. Each functional takes the same structure, which r²SCAN+rVV10 in our DFT code relaxed, mostly from a learned potential's proposal. Each element's binding energies are tied to one measured line, so the functionals' agreement on their size shows little, and it's their changes between members that test them. The runs have a frozen core, and on our test molecules r²SCAN's 2p shifts of Al, Si, P and S were on average 6 to 7% larger than all-electron PySCF's, by up to 0.6 eV, and some metals' were off by as large a share or more. A small shift whose initial- and final-state parts nearly cancel can be off by a larger one. A member with unlike atoms of an element gives the sort that its note names. Unless the quantity names an element, that atom can be of another element from one member to the next, as the one that binds comes first. Outside metals each face has its own zero, its vacuum level, so a change of binding energy between faces includes that of their potentials, and spectra wouldn't show it as it stands. Members can differ in their site and coverage, and their own records have the known errors."], "members": [{"member": "fluorinated wurtzite ZnO(10-10), with 11.9 F per nm²", "note": "1s of F in C5HF6O2, bonded to C; its sort is unchecked against measurements", "r²SCAN": 693.97, "HSE06": 694.13, "PBEsol": 693.8}, {"member": "fluorinated bixbyite Y₂O₃(111), with 3.1 bridging F per nm²", "note": "1s of F in C5HF6O2, bonded to C, and to Y of the surface; its sort is unchecked against measurements", "r²SCAN": 693.3, "HSE06": 693.34, "PBEsol": 693.2}, {"member": "fluorinated bixbyite In₂O₃(111), with 3.4 bridging F per nm²", "note": "1s of F in C5HF6O2, bonded to C; its sort is unchecked against measurements", "r²SCAN": 693.61, "HSE06": 693.64, "PBEsol": 693.5}], "agreement": {"margin": 0.1, "all methods": {"on_each_member's_sign": {"agree": 3, "disagree": 0}, "on_each_pair's_order": {"agree": 3, "disagree": 0}}, "HSE06 against r²SCAN": {"on_each_member's_sign": {"agree": 3, "disagree": 0}, "on_each_pair's_order": {"agree": 3, "disagree": 0}, "mean_difference": 0.0767, "mean_absolute_difference_as_percent_of_the_mean_size": 0.0, "mean_absolute_difference_in_changes_between_members_as_percent_of_their_mean_size": 19.4}, "PBEsol against r²SCAN": {"on_each_member's_sign": {"agree": 3, "disagree": 0}, "on_each_pair's_order": {"agree": 3, "disagree": 0}, "mean_difference": -0.127, "mean_absolute_difference_as_percent_of_the_mean_size": 0.0, "mean_absolute_difference_in_changes_between_members_as_percent_of_their_mean_size": 10.4}}}, {"quantity": "shift from free Hhfac's F bonded to C, in eV", "methods_and_checks": ["Plane-wave PAW DFT in VASP 6.6.1, as the difference of total energies with and without a core hole, corrected on a surface for the hole's periodic images. Each functional takes the same structure, which r²SCAN+rVV10 in our DFT code relaxed, mostly from a learned potential's proposal. Each element's binding energies are tied to one measured line, so the functionals' agreement on their size shows little, and it's their changes between members that test them. The runs have a frozen core, and on our test molecules r²SCAN's 2p shifts of Al, Si, P and S were on average 6 to 7% larger than all-electron PySCF's, by up to 0.6 eV, and some metals' were off by as large a share or more. A small shift whose initial- and final-state parts nearly cancel can be off by a larger one. A member with unlike atoms of an element gives the sort that its note names. Unless the quantity names an element, that atom can be of another element from one member to the next, as the one that binds comes first. Outside metals each face has its own zero, its vacuum level, so a change of binding energy between faces includes that of their potentials, and spectra wouldn't show it as it stands. Members can differ in their site and coverage, and their own records have the known errors."], "members": [{"member": "fluorinated wurtzite ZnO(10-10), with 11.9 F per nm²", "note": "1s of F in C5HF6O2, bonded to C; counted from free Hhfac's F bonded to C (the mean of 6 such atoms, at 694.49 eV in r²SCAN, which lie from 694.41 to 694.63); its sort is unchecked against measurements", "r²SCAN": -0.51, "HSE06": -0.4, "PBEsol": -0.65}, {"member": "fluorinated bixbyite Y₂O₃(111), with 3.1 bridging F per nm²", "note": "1s of F in C5HF6O2, bonded to C, and to Y of the surface; counted from free Hhfac's F bonded to C (the mean of 6 such atoms, at 694.49 eV in r²SCAN, which lie from 694.41 to 694.63); its sort is unchecked against measurements", "r²SCAN": -1.19, "HSE06": -1.19, "PBEsol": -1.24}, {"member": "fluorinated bixbyite In₂O₃(111), with 3.4 bridging F per nm²", "note": "1s of F in C5HF6O2, bonded to C; counted from free Hhfac's F bonded to C (the mean of 6 such atoms, at 694.49 eV in r²SCAN, which lie from 694.41 to 694.63); its sort is unchecked against measurements", "r²SCAN": -0.88, "HSE06": -0.9, "PBEsol": -0.95}], "agreement": {"margin": 0.1, "all methods": {"on_each_member's_sign": {"agree": 3, "disagree": 0}, "on_each_pair's_order": {"agree": 3, "disagree": 0}}, "HSE06 against r²SCAN": {"on_each_member's_sign": {"agree": 3, "disagree": 0}, "on_each_pair's_order": {"agree": 3, "disagree": 0}, "mean_difference": 0.03, "mean_absolute_difference_as_percent_of_the_mean_size": 5.0, "mean_absolute_difference_in_changes_between_members_as_percent_of_their_mean_size": 19.1}, "PBEsol against r²SCAN": {"on_each_member's_sign": {"agree": 3, "disagree": 0}, "on_each_pair's_order": {"agree": 3, "disagree": 0}, "mean_difference": -0.0867, "mean_absolute_difference_as_percent_of_the_mean_size": 10.1, "mean_absolute_difference_in_changes_between_members_as_percent_of_their_mean_size": 13.2}}}, {"quantity": "C 1s binding energy from the clean face's vacuum level, in eV", "methods_and_checks": ["Plane-wave PAW DFT in VASP 6.6.1, as the difference of total energies with and without a core hole, corrected on a surface for the hole's periodic images. Each functional takes the same structure, which r²SCAN+rVV10 in our DFT code relaxed, mostly from a learned potential's proposal. Each element's binding energies are tied to one measured line, so the functionals' agreement on their size shows little, and it's their changes between members that test them. The runs have a frozen core, and on our test molecules r²SCAN's 2p shifts of Al, Si, P and S were on average 6 to 7% larger than all-electron PySCF's, by up to 0.6 eV, and some metals' were off by as large a share or more. A small shift whose initial- and final-state parts nearly cancel can be off by a larger one. A member with unlike atoms of an element gives the sort that its note names. Unless the quantity names an element, that atom can be of another element from one member to the next, as the one that binds comes first. Outside metals each face has its own zero, its vacuum level, so a change of binding energy between faces includes that of their potentials, and spectra wouldn't show it as it stands. Members can differ in their site and coverage, and their own records have the known errors."], "members": [{"member": "fluorinated wurtzite ZnO(10-10), with 11.9 F per nm²", "note": "1s of C in C5HF6O2, bonded to O and 2 C; its own record has a doubt; its sort is unchecked against measurements. Its energy was slow to settle, probably as electrons drifted into a level that the hole pulls down, so every functional's value may include some or all of that transfer.", "HSE06": 294.09, "PBEsol": 293.37}, {"member": "fluorinated bixbyite Y₂O₃(111), with 3.1 bridging F per nm²", "note": "1s of C in C5HF6O2, bonded to O and 2 C; its own record has a doubt; its sort is unchecked against measurements. Its energy was slow to settle, probably as electrons drifted into a level that the hole pulls down, so every functional's value may include some or all of that transfer. Its values, but for PBEsol's, are from a second start, which stops sooner, with less transfer of electrons, and where a transfer is real the first may be the better.", "r²SCAN": 292.49, "HSE06": 292.79, "PBEsol": 292.34}, {"member": "fluorinated bixbyite In₂O₃(111), with 3.4 bridging F per nm²", "note": "1s of C in C5HF6O2, bonded to O and 2 C; its own record has a doubt; its sort is unchecked against measurements. Its energy was slow to settle, probably as electrons drifted into a level that the hole pulls down, so every functional's value may include some or all of that transfer.", "r²SCAN": 293.05, "HSE06": 293.32, "PBEsol": 292.9}]}, {"quantity": "shift from free Hhfac's C bonded to O and 2 C, in eV", "methods_and_checks": ["Plane-wave PAW DFT in VASP 6.6.1, as the difference of total energies with and without a core hole, corrected on a surface for the hole's periodic images. Each functional takes the same structure, which r²SCAN+rVV10 in our DFT code relaxed, mostly from a learned potential's proposal. Each element's binding energies are tied to one measured line, so the functionals' agreement on their size shows little, and it's their changes between members that test them. The runs have a frozen core, and on our test molecules r²SCAN's 2p shifts of Al, Si, P and S were on average 6 to 7% larger than all-electron PySCF's, by up to 0.6 eV, and some metals' were off by as large a share or more. A small shift whose initial- and final-state parts nearly cancel can be off by a larger one. A member with unlike atoms of an element gives the sort that its note names. Unless the quantity names an element, that atom can be of another element from one member to the next, as the one that binds comes first. Outside metals each face has its own zero, its vacuum level, so a change of binding energy between faces includes that of their potentials, and spectra wouldn't show it as it stands. Members can differ in their site and coverage, and their own records have the known errors."], "members": [{"member": "fluorinated wurtzite ZnO(10-10), with 11.9 F per nm²", "note": "1s of C in C5HF6O2, bonded to O and 2 C; counted from free Hhfac's C bonded to O and 2 C (the mean of 2 such atoms, at 294.40 eV in r²SCAN, which lie from 294.33 to 294.47); its own record has a doubt; its sort is unchecked against measurements. Its energy was slow to settle, probably as electrons drifted into a level that the hole pulls down, so every functional's value may include some or all of that transfer.", "HSE06": -0.52, "PBEsol": -0.94}, {"member": "fluorinated bixbyite Y₂O₃(111), with 3.1 bridging F per nm²", "note": "1s of C in C5HF6O2, bonded to O and 2 C; counted from free Hhfac's C bonded to O and 2 C (the mean of 2 such atoms, at 294.40 eV in r²SCAN, which lie from 294.33 to 294.47); its own record has a doubt; its sort is unchecked against measurements. Its energy was slow to settle, probably as electrons drifted into a level that the hole pulls down, so every functional's value may include some or all of that transfer. Its values, but for PBEsol's, are from a second start, which stops sooner, with less transfer of electrons, and where a transfer is real the first may be the better.", "r²SCAN": -1.9, "HSE06": -1.82, "PBEsol": -1.97}, {"member": "fluorinated bixbyite In₂O₃(111), with 3.4 bridging F per nm²", "note": "1s of C in C5HF6O2, bonded to O and 2 C; counted from free Hhfac's C bonded to O and 2 C (the mean of 2 such atoms, at 294.40 eV in r²SCAN, which lie from 294.33 to 294.47); its own record has a doubt; its sort is unchecked against measurements. Its energy was slow to settle, probably as electrons drifted into a level that the hole pulls down, so every functional's value may include some or all of that transfer.", "HSE06": -1.29, "PBEsol": -1.42}]}, {"quantity": "shift from free Hhfac's C bonded to 3 F and C, in eV", "methods_and_checks": ["Plane-wave PAW DFT in VASP 6.6.1, as the difference of total energies with and without a core hole, corrected on a surface for the hole's periodic images. Each functional takes the same structure, which r²SCAN+rVV10 in our DFT code relaxed, mostly from a learned potential's proposal. Each element's binding energies are tied to one measured line, so the functionals' agreement on their size shows little, and it's their changes between members that test them. The runs have a frozen core, and on our test molecules r²SCAN's 2p shifts of Al, Si, P and S were on average 6 to 7% larger than all-electron PySCF's, by up to 0.6 eV, and some metals' were off by as large a share or more. A small shift whose initial- and final-state parts nearly cancel can be off by a larger one. A member with unlike atoms of an element gives the sort that its note names. Unless the quantity names an element, that atom can be of another element from one member to the next, as the one that binds comes first. Outside metals each face has its own zero, its vacuum level, so a change of binding energy between faces includes that of their potentials, and spectra wouldn't show it as it stands. Members can differ in their site and coverage, and their own records have the known errors."], "members": [{"member": "fluorinated wurtzite ZnO(10-10), with 11.9 F per nm²", "note": "1s of C in C5HF6O2, bonded to 3 F and C; counted from free Hhfac's C bonded to 3 F and C (the mean of 2 such atoms, at 298.93 eV in r²SCAN, which lie from 298.76 to 299.11); its sort is unchecked against measurements", "r²SCAN": -0.59, "HSE06": -0.45, "PBEsol": -0.75}, {"member": "fluorinated bixbyite Y₂O₃(111), with 3.1 bridging F per nm²", "note": "1s of C in C5HF6O2, bonded to 3 F and C; the mean of 1 at -1.47 and 1 at -1.22 in r²SCAN; counted from free Hhfac's C bonded to 3 F and C (the mean of 2 such atoms, at 298.93 eV in r²SCAN, which lie from 298.76 to 299.11); its own record has a doubt; its sort is unchecked against measurements. At least one line's energy was slow to settle, probably as electrons drifted into a level that the hole pulls down, so every functional's value may include some or all of that transfer.", "HSE06": -1.3, "PBEsol": -1.39}, {"member": "fluorinated bixbyite In₂O₃(111), with 3.4 bridging F per nm²", "note": "1s of C in C5HF6O2, bonded to 3 F and C; counted from free Hhfac's C bonded to 3 F and C (the mean of 2 such atoms, at 298.93 eV in r²SCAN, which lie from 298.76 to 299.11); its sort is unchecked against measurements", "r²SCAN": -1.06, "HSE06": -1.05, "PBEsol": -1.11}]}, {"quantity": "shift from free Hhfac's C bonded to H and 2 C, in eV", "methods_and_checks": ["Plane-wave PAW DFT in VASP 6.6.1, as the difference of total energies with and without a core hole, corrected on a surface for the hole's periodic images. Each functional takes the same structure, which r²SCAN+rVV10 in our DFT code relaxed, mostly from a learned potential's proposal. Each element's binding energies are tied to one measured line, so the functionals' agreement on their size shows little, and it's their changes between members that test them. The runs have a frozen core, and on our test molecules r²SCAN's 2p shifts of Al, Si, P and S were on average 6 to 7% larger than all-electron PySCF's, by up to 0.6 eV, and some metals' were off by as large a share or more. A small shift whose initial- and final-state parts nearly cancel can be off by a larger one. A member with unlike atoms of an element gives the sort that its note names. Unless the quantity names an element, that atom can be of another element from one member to the next, as the one that binds comes first. Outside metals each face has its own zero, its vacuum level, so a change of binding energy between faces includes that of their potentials, and spectra wouldn't show it as it stands. Members can differ in their site and coverage, and their own records have the known errors."], "members": [{"member": "fluorinated wurtzite ZnO(10-10), with 11.9 F per nm²", "note": "1s of C in C5HF6O2, bonded to H and 2 C; counted from free Hhfac's C bonded to H and 2 C; its sort is unchecked against measurements", "r²SCAN": -0.69, "HSE06": -0.56, "PBEsol": -0.84}, {"member": "fluorinated bixbyite Y₂O₃(111), with 3.1 bridging F per nm²", "note": "1s of C in C5HF6O2, bonded to H and 2 C; counted from free Hhfac's C bonded to H and 2 C; its own record has a doubt; its sort is unchecked against measurements. Its energy was slow to settle, probably as electrons drifted into a level that the hole pulls down, so every functional's value may include some or all of that transfer.", "r²SCAN": -1.85, "HSE06": -1.84, "PBEsol": -1.89}, {"member": "fluorinated bixbyite In₂O₃(111), with 3.4 bridging F per nm²", "note": "1s of C in C5HF6O2, bonded to H and 2 C; counted from free Hhfac's C bonded to H and 2 C; its sort is unchecked against measurements", "r²SCAN": -1.33, "HSE06": -1.36, "PBEsol": -1.39}], "agreement": {"margin": 0.1, "all methods": {"on_each_member's_sign": {"agree": 3, "disagree": 0}, "on_each_pair's_order": {"agree": 3, "disagree": 0}}, "HSE06 against r²SCAN": {"on_each_member's_sign": {"agree": 3, "disagree": 0}, "on_each_pair's_order": {"agree": 3, "disagree": 0}, "mean_difference": 0.0367, "mean_absolute_difference_as_percent_of_the_mean_size": 4.4, "mean_absolute_difference_in_changes_between_members_as_percent_of_their_mean_size": 13.8}, "PBEsol against r²SCAN": {"on_each_member's_sign": {"agree": 3, "disagree": 0}, "on_each_pair's_order": {"agree": 3, "disagree": 0}, "mean_difference": -0.0833, "mean_absolute_difference_as_percent_of_the_mean_size": 6.5, "mean_absolute_difference_in_changes_between_members_as_percent_of_their_mean_size": 9.5}}}, {"quantity": "shift from the substrate's own line, of a surface atom that the species has changed, in eV", "methods_and_checks": ["Plane-wave PAW DFT in VASP 6.6.1, as the difference of total energies with and without a core hole, corrected on a surface for the hole's periodic images. Each functional takes the same structure, which r²SCAN+rVV10 in our DFT code relaxed, mostly from a learned potential's proposal. Each element's binding energies are tied to one measured line, so the functionals' agreement on their size shows little, and it's their changes between members that test them. The runs have a frozen core, and on our test molecules r²SCAN's 2p shifts of Al, Si, P and S were on average 6 to 7% larger than all-electron PySCF's, by up to 0.6 eV, and some metals' were off by as large a share or more. A small shift whose initial- and final-state parts nearly cancel can be off by a larger one. A member with unlike atoms of an element gives the sort that its note names. Unless the quantity names an element, that atom can be of another element from one member to the next, as the one that binds comes first. Outside metals each face has its own zero, its vacuum level, so a change of binding energy between faces includes that of their potentials, and spectra wouldn't show it as it stands. Members can differ in their site and coverage, and their own records have the known errors."], "members": [{"member": "fluorinated wurtzite ZnO(10-10), with 11.9 F per nm²", "note": "2p3/2 of surface Zn bonded to 3 F and O, and to O of the species; its sort is unchecked against measurements", "r²SCAN": 0.42, "HSE06": 0.42, "PBEsol": 0.33}, {"member": "fluorinated bixbyite Y₂O₃(111), with 3.1 bridging F per nm²", "note": "3d5/2 of surface Y bonded to 5 O, and to 2 O of the species; its sort is unchecked against measurements", "r²SCAN": 0.55, "HSE06": 0.58, "PBEsol": 0.5}, {"member": "fluorinated bixbyite In₂O₃(111), with 3.4 bridging F per nm²", "note": "3d5/2 of surface In bonded to 5 O, and to 2 O of the species; its sort is unchecked against measurements", "r²SCAN": 0.77, "HSE06": 0.79, "PBEsol": 0.67}], "agreement": {"margin": 0.1, "all methods": {"on_each_member's_sign": {"agree": 3, "disagree": 0}, "on_each_pair's_order": {"agree": 3, "disagree": 0}}, "HSE06 against r²SCAN": {"on_each_member's_sign": {"agree": 3, "disagree": 0}, "on_each_pair's_order": {"agree": 3, "disagree": 0}, "mean_difference": 0.0167, "mean_absolute_difference_as_percent_of_the_mean_size": 2.9, "mean_absolute_difference_in_changes_between_members_as_percent_of_their_mean_size": 8.6}, "PBEsol against r²SCAN": {"on_each_member's_sign": {"agree": 3, "disagree": 0}, "on_each_pair's_order": {"agree": 3, "disagree": 0}, "mean_difference": -0.08, "mean_absolute_difference_as_percent_of_the_mean_size": 13.8, "mean_absolute_difference_in_changes_between_members_as_percent_of_their_mean_size": 14.3}}}]}